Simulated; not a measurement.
{"material": "Y₅Ge₃ on CdZnTe₂(001)", "family": "metallic compounds on III–V and II–VI semiconductors", "design": {"semiconductor": "CdZnTe2", "face": "(001)", "contact": "Y5Ge3"}, "name": "Y₅Ge₃ on CdZnTe₂(001)", "semiconductor": "CdZnTe2", "semiconductor_face": "(001)", "contact": "Y5Ge3", "contact_structure": "Mn₅Si₃ type", "contact_space_group": "P6_3/mcm", "spin": "none, so any magnetic order is left out", "terminating_element": null, "segregated_element": null, "method": "Periodic cells of alternating semiconductor and contact, each with two interfaces and its own orientation of the contact, which takes the strain. The learned potential PET-MAD chose each cell's endings and arrangement. Our DFT code then relaxed all but the semiconductor's middle in r²SCAN (PAW, 480 eV). A barrier joins r²SCAN's Fermi level to the bulk's HSE06 band edges through the electrostatic potential in that middle, with spin–orbit coupling in the valence edge. It and the interface energy are means of the cell's two interfaces. The interface energy is against the bulk semiconductor and the strained contact, whose strain energy is the learned potential's, at the chemical potentials given, which are in the middle of any range that is left free, and against the pure element for any added atoms. That with no reservoir has each cell at the potentials that favour it least, of those that the two crystals allow with the difference between the two mixed elements held as given. A relaxation has settled once its forces are under 0.12 eV/Å and the next step promises under 0.03 eV, or once they are under 0.35 eV/Å and two steps have gained under 0.03 eV.", "check_against_measurements": {"summary": "This method failed its comparison with measurements on such contacts. Against 47 published barriers of cleanly laid contacts on III–V crystals, nearly all pure metals and two on an antimony-covered face, it was 0.30 eV off (root mean square), and 0.19 eV too low on average. The difference between two contacts on one crystal was 0.22 eV off, which is worse than the 0.17 eV of predicting none, though the difference between two semiconductors under one metal did beat that. These compounds, the ordered alloys and interface energies are unchecked. So these values are this method's, and aren't known to be a real contact's.", "properties": {}}, "notes": ["every interface is clean and at 0 K; the search lets the outer 3 to 4 Å of each crystal mix, which for a reactive metal can take up most or all of the contact, as that may be only 11 Å thick", "the search is short and can miss the lowest arrangement, and the barriers have no image lowering or band bending", "the k-mesh is shifted to leave out the zone's centre, so states at a band's very edge aren't sampled; a negative barrier means that the Fermi level lies in the band, and its size is rough", "VASP supplied the band edges' small steps from the k-mesh to the true extrema, and the spin–orbit shift", "the two mixed elements' chemical potentials differ as the energies of formation of CdTe and ZnTe do, or as nearly as the contact allows", "CdZnTe₂ is an ordered crystal, which stands for the alloy with equal parts", "a parent compound's calculated gap is 0.2 to 0.4 eV too narrow, so this crystal's is probably narrower than the real alloy's", "the comparison with measurements above has no II–VI crystal; in a separate one, electron barriers on ZnS, ZnTe and CdTe were nearly 0.4 eV too low"], "caution": "Some of these results are doubtful; see the notes after them.", "electron_barrier_eV": 0.21, "hole_barrier_eV": 1.26, "hse06_band_gap_eV": 1.48, "interface_energy_J_per_m2": -0.7, "interface_energy_with_no_reservoir_J_per_m2": -0.06, "values_are": "means over the cells", "cells_without_a_result": 0, "barrier_standard_error_eV": 0.14, "barrier_standard_error_is": "from the 0.14 eV by which such a contact's cells usually scatter", "chemical_potentials_against_the_elements_eV": {"Cd": -0.56, "Zn": -0.56, "Te": -0.56, "Y": -0.76, "Ge": -1.27}, "cells": [{"contact_face": "(10-10)", "contact_strains_percent": [5.1, 4.0], "area_angstrom2": 119.8, "formula": "Cd24Ge25Te55Y49Zn24", "electron_barrier_eV": 0.21, "hole_barrier_eV": 1.26, "interface_energy_J_per_m2": -0.7, "k_mesh": [4, 2, 1], "largest_force_eV_per_angstrom": 0.033, "relaxation_settled": true, "thickest_mixed_layer_angstrom": 4.4, "contact_atoms": 74, "contact_atoms_over_3.6_angstrom_from_the_semiconductors": 47, "structure_from_the_learned_potential": {"lattice_angstrom": [[8.936, 0.0, 0.0], [0.0, 13.403, 0.0], [-1.448, -4.034, 43.61]], "species": ["Ge", "Ge", "Ge", "Ge", "Y", "Y", "Y", "Te", "Y", "Te", "Te", "Y", "Y", "Cd", "Y", "Y", "Te", "Te", "Te", "Cd", "Te", "Cd", "Y", "Cd", "Cd", "Cd", "Te", "Te", "Te", "Te", "Te", "Te", "Zn", "Zn", "Zn", "Zn", "Zn", "Zn", "Te", "Te", "Te", "Te", "Te", "Te", "Cd", "Cd", "Cd", "Cd", "Cd", "Cd", "Te", "Te", "Te", "Te", "Te", "Te", "Zn", "Zn", "Zn", "Zn", "Zn", "Zn", "Te", "Te", "Te", "Te", "Te", "Te", "Cd", "Cd", "Cd", "Cd", "Cd", "Cd", "Te", "Te", "Te", "Te", "Te", "Te", "Zn", "Zn", "Zn", "Zn", "Zn", "Zn", "Te", "Te", "Te", "Te", "Te", "Te", "Cd", "Cd", "Cd", "Cd", "Cd", "Cd", "Te", "Te", "Te", "Te", "Te", "Te", "Zn", "Zn", "Zn", "Zn", "Zn", "Zn", "Te", "Te", "Te", "Y", "Y", "Y", "Te", "Y", "Te", "Te", "Ge", "Y", "Y", "Y", "Y", "Y", "Y", "Y", "Y", "Ge", "Ge", "Ge", "Ge", "Ge", "Ge", "Ge", "Ge", "Y", "Y", "Y", "Y", "Y", "Y", "Y", "Y", "Y", "Y", "Ge", "Ge", "Ge", "Ge", "Y", "Y", "Y", "Y", "Y", "Y", "Y", "Y", "Y", "Y", "Ge", "Ge", "Ge", "Ge", "Ge", "Ge", "Ge", "Ge", "Y", "Y", "Y", "Y", "Y", "Y", "Y", "Y"], "cartesian_positions_angstrom": [[3.685, 4.844, -15.852], [1.566, 1.662, -15.796], [3.576, 11.315, -15.696], [1.784, 7.939, -15.516], [4.823, 8.241, -15.549], [0.828, 4.725, -15.504], [0.681, 11.949, -15.192], [6.838, 0.261, -15.147], [4.37, 1.976, -15.047], [7.359, 9.892, -14.8], [7.079, 6.114, -14.775], [8.927, 1.834, -13.357], [5.192, 11.56, -13.311], [2.895, 9.029, -13.235], [8.938, 7.762, -13.052], [4.272, 5.516, -13.145], [6.17, 3.181, -12.668], [3.216, 0.435, -12.564], [1.377, 4.604, -12.478], [5.57, 8.374, -12.345], [8.197, 12.582, -12.163], [2.096, 10.728, -11.221], [6.01, 0.809, -10.786], [2.172, 7.437, -10.787], [7.224, 9.91, -10.757], [2.142, 2.363, -10.605], [4.687, 11.385, -9.663], [4.605, 6.763, -9.557], [8.681, 6.712, -9.483], [8.587, 2.114, -9.37], [4.359, 2.439, -8.985], [0.249, 10.974, -9.049], [0.011, -0.048, -7.826], [8.907, 4.517, -7.935], [8.947, 8.685, -7.759], [4.442, 13.401, -7.794], [4.475, 4.812, -7.738], [4.502, 8.922, -7.908], [6.702, 0.0, -6.376], [6.702, 4.468, -6.376], [6.702, 8.936, -6.376], [2.234, 13.403, -6.376], [2.234, 4.468, -6.376], [2.234, 8.936, -6.376], [6.702, 11.169, -4.653], [6.702, 2.234, -4.653], [6.702, 6.702, -4.653], [2.234, 11.169, -4.653], [2.234, 2.234, -4.653], [2.234, 6.702, -4.653], [0.0, 11.169, -2.929], [8.936, 2.234, -2.929], [0.0, 6.702, -2.929], [4.468, 11.169, -2.929], [4.468, 2.234, -2.929], [4.468, 6.702, -2.929], [0.0, 0.0, -1.464], [8.936, 4.468, -1.464], [8.936, 8.936, -1.464], [4.468, 13.403, -1.464], [4.468, 4.468, -1.464], [4.468, 8.936, -1.464], [6.702, 0.0, 0.0], [6.702, 4.468, 0.0], [6.702, 8.936, 0.0], [2.234, 13.403, 0.0], [2.234, 4.468, 0.0], [2.234, 8.936, 0.0], [6.702, 11.169, 1.724], [6.702, 2.234, 1.724], [6.702, 6.702, 1.724], [2.234, 11.169, 1.724], [2.234, 2.234, 1.724], [2.234, 6.702, 1.724], [0.0, 11.169, 3.447], [8.936, 2.234, 3.447], [0.0, 6.702, 3.447], [4.468, 11.169, 3.447], [4.468, 2.234, 3.447], [4.468, 6.702, 3.447], [0.0, 0.0, 4.912], [8.936, 4.468, 4.912], [8.936, 8.936, 4.912], [4.468, 13.403, 4.912], [4.468, 4.468, 4.912], [4.468, 8.936, 4.912], [6.702, 0.0, 6.376], [6.702, 4.468, 6.376], [6.702, 8.936, 6.376], [2.234, 13.403, 6.376], [2.234, 4.468, 6.376], [2.234, 8.936, 6.376], [6.926, 11.168, 8.007], [6.812, 2.221, 8.149], [6.853, 6.71, 8.146], [2.243, 11.163, 8.039], [2.26, 2.222, 8.115], [2.098, 6.716, 8.084], [4.603, 11.131, 9.56], [4.429, 6.759, 9.629], [9.012, 11.145, 9.84], [4.508, 2.293, 9.813], [8.96, 2.12, 10.194], [8.943, 6.755, 10.225], [1.475, 13.18, 10.859], [3.502, 4.616, 10.868], [3.881, 13.342, 10.888], [3.85, 8.956, 10.957], [1.434, 9.168, 11.079], [1.082, 4.426, 11.524], [5.778, 5.031, 12.863], [5.805, 13.147, 12.899], [5.78, 9.05, 12.911], [3.427, 11.124, 13.112], [8.136, 1.632, 13.286], [8.081, 7.011, 13.361], [0.393, 10.815, 13.634], [3.1, 4.116, 13.744], [2.147, 1.043, 13.766], [2.192, 7.278, 13.764], [0.214, 4.242, 14.045], [6.705, 10.995, 15.182], [4.728, 7.349, 15.294], [4.6, 0.832, 15.508], [6.774, 4.188, 15.596], [1.326, 9.208, 16.088], [1.147, 12.602, 16.087], [1.189, 5.84, 16.301], [1.16, 2.562, 16.32], [3.931, 11.054, 16.267], [7.44, 0.947, 16.34], [7.46, 7.452, 16.378], [3.951, 4.158, 16.554], [3.031, 7.597, 17.982], [2.95, 0.75, 18.008], [8.401, 10.868, 17.901], [8.4, 4.215, 18.133], [5.672, 9.231, 18.329], [5.7, 2.53, 18.578], [5.759, 12.564, 18.42], [5.707, 5.894, 18.544], [0.145, 7.597, 19.124], [0.143, 0.837, 19.133], [2.314, 10.934, 19.032], [2.313, 4.216, 19.238], [3.417, 7.576, 20.855], [3.383, 0.822, 20.834], [4.715, 10.877, 20.792], [4.751, 4.257, 20.91], [6.676, 7.626, 20.868], [6.663, 0.808, 20.846], [7.957, 10.857, 20.79], [8.027, 4.238, 20.951], [0.149, 7.65, 22.641], [0.141, 0.846, 22.593], [2.275, 10.881, 22.529], [2.355, 4.258, 22.693], [5.641, 12.569, 23.184], [5.804, 5.885, 23.319], [5.597, 9.223, 23.28], [5.719, 2.523, 23.205], [2.969, 7.51, 23.724], [2.998, 0.913, 23.657], [8.443, 10.834, 23.633], [8.394, 4.155, 23.787], [7.444, 7.704, 25.352], [7.415, 0.81, 25.253], [3.906, 11.008, 25.202], [4.073, 4.163, 25.256], [1.318, 9.246, 25.716], [1.262, 2.51, 25.613], [1.296, 12.563, 25.496], [1.046, 5.874, 25.682], [4.587, 7.468, 26.398], [4.607, 0.868, 26.234], [6.79, 10.92, 26.168], [6.83, 3.998, 26.501]]}, "structure_relaxed_in_r2scan": {"lattice_angstrom": [[8.936, 0.0, 0.0], [0.0, 13.403, 0.0], [-1.483, -4.052, 43.688]], "species": ["Ge", "Ge", "Ge", "Ge", "Y", "Y", "Y", "Te", "Y", "Te", "Te", "Y", "Y", "Cd", "Y", "Y", "Te", "Te", "Te", "Cd", "Te", "Cd", "Y", "Cd", "Cd", "Cd", "Te", "Te", "Te", "Te", "Te", "Te", "Zn", "Zn", "Zn", "Zn", "Zn", "Zn", "Te", "Te", "Te", "Te", "Te", "Te", "Cd", "Cd", "Cd", "Cd", "Cd", "Cd", "Te", "Te", "Te", "Te", "Te", "Te", "Zn", "Zn", "Zn", "Zn", "Zn", "Zn", "Te", "Te", "Te", "Te", "Te", "Te", "Cd", "Cd", "Cd", "Cd", "Cd", "Cd", "Te", "Te", "Te", "Te", "Te", "Te", "Zn", "Zn", "Zn", "Zn", "Zn", "Zn", "Te", "Te", "Te", "Te", "Te", "Te", "Cd", "Cd", "Cd", "Cd", "Cd", "Cd", "Te", "Te", "Te", "Te", "Te", "Te", "Zn", "Zn", "Zn", "Zn", "Zn", "Zn", "Te", "Te", "Te", "Y", "Y", "Y", "Te", "Y", "Te", "Te", "Ge", "Y", "Y", "Y", "Y", "Y", "Y", "Y", "Y", "Ge", "Ge", "Ge", "Ge", "Ge", "Ge", "Ge", "Ge", "Y", "Y", "Y", "Y", "Y", "Y", "Y", "Y", "Y", "Y", "Ge", "Ge", "Ge", "Ge", "Y", "Y", "Y", "Y", "Y", "Y", "Y", "Y", "Y", "Y", "Ge", "Ge", "Ge", "Ge", "Ge", "Ge", "Ge", "Ge", "Y", "Y", "Y", "Y", "Y", "Y", "Y", "Y"], "cartesian_positions_angstrom": [[3.753, 4.864, -15.914], [1.573, 1.682, -15.868], [3.606, 11.501, -15.813], [1.755, 8.106, -15.597], [4.802, 8.175, -15.555], [0.922, 4.75, -15.553], [0.741, 11.799, -15.255], [6.916, 0.256, -15.191], [4.394, 1.892, -15.176], [7.296, 9.856, -14.823], [7.148, 5.977, -14.876], [8.979, 1.783, -13.417], [5.068, 11.52, -13.346], [2.882, 8.991, -13.216], [8.849, 7.732, -13.087], [4.365, 5.459, -13.184], [6.175, 3.086, -12.728], [3.149, 0.434, -12.603], [1.419, 4.552, -12.517], [5.577, 8.301, -12.408], [8.093, 12.576, -12.168], [1.983, 10.862, -11.417], [5.971, 0.778, -10.769], [2.201, 7.353, -10.9], [7.117, 9.919, -10.755], [2.183, 2.313, -10.624], [4.641, 11.397, -9.624], [4.616, 6.786, -9.519], [8.709, 6.704, -9.488], [8.62, 2.121, -9.371], [4.38, 2.452, -8.954], [0.253, 10.968, -9.091], [0.006, -0.073, -7.862], [8.915, 4.528, -7.952], [8.954, 8.687, -7.798], [4.434, 13.392, -7.806], [4.466, 4.852, -7.738], [4.482, 8.902, -7.89], [6.702, 0.0, -6.376], [6.702, 4.468, -6.376], [6.702, 8.936, -6.376], [2.234, 13.403, -6.376], [2.234, 4.468, -6.376], [2.234, 8.936, -6.376], [6.702, 11.169, -4.653], [6.702, 2.234, -4.653], [6.702, 6.702, -4.653], [2.234, 11.169, -4.653], [2.234, 2.234, -4.653], [2.234, 6.702, -4.653], [0.0, 11.169, -2.929], [8.936, 2.234, -2.929], [0.0, 6.702, -2.929], [4.468, 11.169, -2.929], [4.468, 2.234, -2.929], [4.468, 6.702, -2.929], [0.0, 0.0, -1.464], [8.936, 4.468, -1.464], [8.936, 8.936, -1.464], [4.468, 13.403, -1.464], [4.468, 4.468, -1.464], [4.468, 8.936, -1.464], [6.702, 0.0, 0.0], [6.702, 4.468, 0.0], [6.702, 8.936, 0.0], [2.234, 13.403, 0.0], [2.234, 4.468, 0.0], [2.234, 8.936, 0.0], [6.702, 11.169, 1.724], [6.702, 2.234, 1.724], [6.702, 6.702, 1.724], [2.234, 11.169, 1.724], [2.234, 2.234, 1.724], [2.234, 6.702, 1.724], [0.0, 11.169, 3.447], [8.936, 2.234, 3.447], [0.0, 6.702, 3.447], [4.468, 11.169, 3.447], [4.468, 2.234, 3.447], [4.468, 6.702, 3.447], [0.0, 0.0, 4.912], [8.936, 4.468, 4.912], [8.936, 8.936, 4.912], [4.468, 13.403, 4.912], [4.468, 4.468, 4.912], [4.468, 8.936, 4.912], [6.702, 0.0, 6.376], [6.702, 4.468, 6.376], [6.702, 8.936, 6.376], [2.234, 13.403, 6.376], [2.234, 4.468, 6.376], [2.234, 8.936, 6.376], [6.918, 11.166, 8.002], [6.814, 2.219, 8.168], [6.868, 6.712, 8.171], [2.256, 11.164, 8.045], [2.252, 2.225, 8.133], [2.093, 6.718, 8.092], [4.61, 11.122, 9.547], [4.424, 6.749, 9.616], [9.017, 11.177, 9.828], [4.507, 2.3, 9.808], [8.988, 2.145, 10.167], [8.98, 6.779, 10.209], [1.513, 13.214, 10.817], [3.478, 4.632, 10.894], [3.919, 13.331, 10.866], [3.863, 8.943, 10.948], [1.457, 9.213, 11.056], [1.057, 4.415, 11.561], [5.766, 4.988, 12.841], [5.785, 13.123, 12.891], [5.764, 9.038, 12.905], [3.451, 11.102, 13.205], [8.131, 1.59, 13.373], [8.049, 6.999, 13.388], [0.41, 10.815, 13.625], [3.088, 4.126, 13.779], [2.17, 1.057, 13.75], [2.178, 7.267, 13.757], [0.183, 4.247, 14.012], [6.713, 10.998, 15.192], [4.719, 7.362, 15.306], [4.602, 0.849, 15.518], [6.767, 4.206, 15.59], [1.296, 9.197, 16.107], [1.155, 12.614, 16.097], [1.205, 5.831, 16.325], [1.152, 2.568, 16.32], [3.955, 11.004, 16.257], [7.432, 0.913, 16.33], [7.442, 7.48, 16.375], [3.947, 4.157, 16.555], [3.02, 7.59, 17.996], [2.946, 0.787, 18.019], [8.396, 10.874, 17.907], [8.386, 4.202, 18.133], [5.674, 9.239, 18.332], [5.701, 2.525, 18.559], [5.749, 12.574, 18.386], [5.679, 5.884, 18.517], [0.114, 7.605, 19.104], [0.115, 0.827, 19.109], [2.336, 10.932, 19.01], [2.326, 4.186, 19.211], [3.416, 7.556, 20.858], [3.394, 0.808, 20.839], [4.711, 10.903, 20.8], [4.741, 4.246, 20.908], [6.667, 7.592, 20.872], [6.662, 0.8, 20.846], [7.948, 10.873, 20.785], [8.013, 4.26, 20.942], [0.124, 7.626, 22.672], [0.132, 0.85, 22.603], [2.292, 10.887, 22.556], [2.369, 4.248, 22.71], [5.664, 12.569, 23.217], [5.75, 5.879, 23.339], [5.605, 9.225, 23.26], [5.721, 2.521, 23.201], [2.967, 7.51, 23.72], [2.985, 0.892, 23.649], [8.418, 10.865, 23.614], [8.396, 4.179, 23.783], [7.424, 7.637, 25.374], [7.444, 0.845, 25.253], [3.899, 10.946, 25.249], [4.033, 4.153, 25.294], [1.271, 9.257, 25.706], [1.223, 2.501, 25.627], [1.281, 12.571, 25.506], [1.092, 5.871, 25.699], [4.59, 7.526, 26.414], [4.61, 0.886, 26.218], [6.774, 10.869, 26.154], [6.787, 4.009, 26.499]]}}], "notes_on_the_results": {"notes": ["in cell 1 the two interfaces together are rich in the semiconductor's anions, as the search could choose among a face's endings and add atoms; a real contact with fewer to draw on could have another barrier", "in its cell the two crystals have mixed, so the interface isn't abrupt: the barrier there is that of the mixed layer found, and not of the contact's own crystal and face, and the interface energy includes the heat of that reaction, as far as this thin cell and short search let it go", "the search could add or remove atoms at the chemical potentials given, as if from a reservoir, and the interface energy includes what that gained; had the two crystals been their only source, with pure elements left over or the alloy's proportions shifted, the same cells would give −0.06 J/m², or less if those elements reacted in turn", "along (001) this ordered alloy is a stack of pure planes, and the search tried only three of each face's four endings, so which parent compound's layer meets the contact, and a surplus of up to a plane, may come from that limit or from only a slight preference"]}, "run_times": ["structure search with the learned potential PET-MAD (177 atoms): 913 s on 16 vCPUs (AMD EPYC).", "r²SCAN relaxation in our DFT code (177 atoms): 618 s on 60 vCPUs (Intel Xeon).", "r²SCAN single point in our DFT code (177 atoms): 1,651 s on 60 vCPUs (Intel Xeon)."]}